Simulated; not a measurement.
{"material": "amorphous SiO₂/largely crystalline HfO₂ with an oxide layer of 75% Mo and 25% Sc", "family": "dipole layers between amorphous silica and largely crystalline hafnia", "design": {"dopant": "Sc", "codopant": "Mo", "share": 75}, "added_cations_1e14_per_cm2": {"Mo": 5.44, "Sc": 1.81}, "method": "Learned potentials made this structure. NEP89 quenched the two films, and PET-MAD relaxed them, and then, with every mass set to 25 u, melted the middle of the stack at 5000 K, held it at 3200 K for 4.5 ps, cooled it to 1400 K in 9 ps and then to 100 K, and relaxed it. r²SCAN at 500 eV (PAW, Γ point, dipole correction) then relaxed it for up to 12 steps, towards 0.12 eV/Å. Atoms tagged 0 stayed where the potentials put them, and those tagged 2 moved as one body. The undoped stacks' and crystalline oxides' values were calculated beforehand in the DFT code, with the same PAW files. A threshold shift is the vacuum step of a blank, which is the same stack with a layer of HfO₂, less this stack's.", "check_against_measurements": "This method missed its check: for six elements, differences between mean shifts were 0.32 V off, where 0.25 was allowed and predicting no change gives 0.44. That supports a large change's direction, and not its size. The other quantities are unchecked. No measured shift was compared for Mo. Measured with Sc alone, in other stacks: −0.05 V for a whole film of its oxide, with fixed charge taken out (Adachi et al., ECS Transactions 11(4), 157, 2007).", "limits": "There is no silicon channel, gate metal or fixed charge, and the layer was put at the interface by hand. The potentials have no explicit long-range electrostatics. PET-MAD's energies favour large dipoles more than r²SCAN's do, so it probably exaggerates differences between layers. The slab's free faces can set its gap. The melt's height is fixed by an assumed volume for each oxide, which the added thickness mostly repeats.", "note": "This is one small glass. Its step scatters from glass to glass by 0.6 to 1.2 V, depending on the layer, so only the mean of many is a prediction. A state's shares are as the DFT code divides it among the atoms, and another division would give other shares.", "zero_of_the_shifts": "The blank only adds HfO₂ to HfO₂, which should shift nothing, yet its vacuum step lies 0.26 ± 0.05 V from that of the stack with no layer, for an unknown cause. So the zero of these shifts is unsure by about that much, and those from the blank were mostly more negative than the measured ones. This layer's mean shift is negative from the blank and positive from the stack with no layer, so the calculation doesn't show which way it moves a threshold.", "threshold_shift_of_all_cells_V": {"mean": -0.142, "standard_error": 0.07, "cells": 127, "mean_from_the_stack_with_no_layer": 0.121}, "r2SCAN": {"vacuum_step_hafnia_less_silica_eV": -1.315, "slab_gap_eV": 2.15, "highest_filled_state_shares": {"O": 0.95, "Si": 0.0, "Hf": 0.05, "Mo": 0.0, "Sc": 0.0}, "lowest_empty_state_shares": {"O": 0.37, "Si": 0.0, "Hf": 0.04, "Mo": 0.58, "Sc": 0.01}, "threshold_shift_V": -0.068, "largest_force_left_eV_per_angstrom": 0.077, "dopants": {"Mo": {"effective_coordination_number": 4.46, "oxygen_bond_angstrom": 1.831, "share_of_its_oxygens_on_Si": 0.29, "share_of_its_oxygens_on_Hf": 0.55}, "Sc": {"effective_coordination_number": 5.02, "oxygen_bond_angstrom": 2.071, "share_of_its_oxygens_on_Si": 0.0, "share_of_its_oxygens_on_Hf": 0.82}}, "Si_O_Si_bridges": 43, "oxygens_on_one_Si": 10, "O_O_bonds": 0}, "structure_from_the_learned_potentials": {"cell_angstrom": [10.5, 10.5, 30.0], "elements": "O O O O O O O O Si O Si O O O Si O Si O O Si O Si O O Si Si Si O O O Si O O O Si O Si O O O Si O O O O O O O O Si Si Si Si O Si O O O O Si O O Si O Si O Si O O O Si Si Hf O O Hf Hf O O O O Hf O O O O O Hf O Hf O O O O Hf O O Hf O Hf O Hf O O O O O O Hf O O O O Hf Hf Hf O Hf O O Hf O O O Hf O Hf O O O Hf Hf O O Hf O Hf O O O Hf O Hf O Mo O O O O Mo Mo O Mo O O O O O O O O O Mo O O O Sc O O Sc Mo O O", "tags": "00101010110110110010100000011110010101010110100010100010111100111010101121212222121221211112112121121212221122221211212211212212212211211112121111111111111111111111111111111", "positions_angstrom": [[5.346, 7.885, 5.363], [6.791, 5.822, 5.764], [5.835, 0.399, 9.829], [0.037, 2.566, 6.579], [5.897, 6.717, 11.333], [3.437, 4.273, 7.998], [10.096, 2.166, 14.505], [1.665, 0.792, 5.611], [3.483, 9.638, 13.437], [3.864, 0.7, 13.693], [1.586, 2.216, 6.373], [7.255, 4.925, 9.773], [9.451, 8.592, 11.614], [2.336, 8.826, 7.109], [7.14, 10.191, 9.166], [1.776, 3.83, 9.68], [7.77, 0.373, 6.212], [4.191, 5.452, 5.739], [3.401, 6.601, 12.031], [1.474, 7.513, 7.586], [4.228, 2.476, 9.57], [8.383, 5.905, 6.033], [7.542, 0.557, 7.807], [5.347, 9.317, 7.559], [9.937, 8.491, 5.823], [5.214, 8.133, 8.674], [2.143, 9.734, 5.748], [1.869, 1.777, 12.464], [4.599, 8.867, 12.483], [4.206, 8.068, 9.926], [9.494, 10.182, 11.248], [5.153, 6.782, 7.759], [8.458, 3.424, 7.898], [1.965, 6.237, 14.215], [2.932, 2.97, 8.813], [3.271, 0.443, 10.709], [5.375, 6.476, 6.162], [8.4, 6.097, 11.742], [8.534, 5.994, 7.658], [2.077, 9.629, 12.602], [9.028, 3.075, 6.4], [6.503, 5.513, 19.087], [9.938, 4.956, 9.56], [8.937, 9.77, 5.912], [1.116, 5.612, 11.514], [9.098, 7.178, 5.286], [3.725, 9.862, 5.307], [1.899, 6.135, 6.806], [8.484, 10.402, 10.028], [8.52, 4.809, 8.769], [4.532, 7.58, 11.473], [2.922, 4.879, 6.567], [5.168, 9.394, 5.931], [10.449, 7.977, 7.277], [8.886, 7.41, 12.523], [0.84, 8.941, 5.044], [6.74, 8.578, 9.253], [2.383, 2.594, 15.187], [9.02, 0.559, 12.498], [6.074, 2.897, 12.894], [6.382, 10.398, 5.498], [2.355, 1.893, 7.759], [1.889, 0.396, 11.6], [5.315, 1.955, 11.81], [4.679, 1.255, 10.511], [8.192, 1.866, 5.704], [2.266, 5.656, 12.674], [2.261, 3.598, 5.775], [1.434, 6.734, 9.104], [8.988, 4.465, 5.548], [0.993, 5.298, 9.901], [6.97, 5.504, 11.263], [3.965, 2.392, 24.531], [6.519, 9.03, 15.765], [2.676, 4.145, 24.901], [4.862, 6.957, 18.65], [1.299, 4.144, 23.431], [0.177, 9.394, 23.134], [7.957, 5.887, 22.94], [7.952, 9.389, 22.94], [1.142, 6.126, 19.329], [3.962, 9.392, 24.532], [7.84, 1.343, 15.953], [5.43, 5.893, 23.133], [5.116, 7.642, 24.952], [6.692, 3.985, 21.207], [2.703, 9.392, 22.948], [6.456, 1.61, 17.303], [4.376, 10.049, 20.139], [2.528, 2.366, 20.691], [9.787, 1.327, 19.685], [7.921, 7.641, 24.892], [6.97, 0.714, 21.239], [5.281, 3.445, 17.736], [1.299, 7.645, 23.433], [9.732, 5.626, 17.167], [2.671, 0.642, 24.902], [2.685, 9.34, 20.829], [9.2, 4.07, 20.401], [3.967, 5.892, 24.529], [1.332, 7.673, 21.356], [6.55, 4.144, 23.426], [7.111, 2.633, 19.079], [10.362, 7.645, 24.956], [5.118, 4.143, 24.953], [2.673, 7.645, 24.904], [4.481, 2.63, 20.294], [1.317, 3.226, 19.228], [9.21, 9.392, 24.524], [2.707, 5.896, 22.947], [0.18, 2.395, 23.135], [5.426, 9.395, 23.136], [1.797, 4.148, 21.382], [9.212, 2.394, 24.524], [4.075, 10.421, 18.151], [8.236, 7.005, 17.658], [5.113, 0.644, 24.955], [8.133, 2.362, 20.799], [7.92, 0.645, 24.889], [10.36, 0.643, 24.953], [3.21, 7.278, 15.823], [10.408, 4.637, 14.924], [7.923, 4.146, 24.902], [9.065, 6.475, 19.516], [6.543, 0.644, 23.423], [7.954, 2.401, 22.94], [6.932, 9.389, 20.278], [0.182, 5.895, 23.14], [10.364, 4.142, 24.955], [1.728, 0.653, 21.337], [1.297, 0.644, 23.431], [9.212, 5.891, 24.527], [0.548, 0.398, 17.101], [9.555, 8.521, 17.918], [6.546, 7.644, 23.423], [4.034, 6.054, 17.122], [10.332, 4.686, 18.866], [3.911, 8.536, 17.504], [1.457, 9.247, 19.281], [2.705, 2.39, 22.949], [2.496, 5.974, 20.789], [5.427, 2.395, 23.135], [10.404, 8.134, 19.753], [3.711, 7.534, 20.251], [8.79, 1.164, 14.305], [4.101, 5.112, 19.733], [4.965, 7.047, 14.587], [2.453, 1.18, 18.8], [0.509, 0.133, 10.792], [5.517, 3.859, 19.407], [3.157, 2.478, 13.719], [8.868, 9.181, 20.343], [0.497, 1.617, 18.39], [4.922, 3.091, 14.049], [10.09, 6.965, 13.528], [6.651, 8.012, 18.599], [6.45, 4.325, 12.227], [1.163, 7.434, 16.231], [7.57, 7.84, 13.408], [6.651, 7.6, 21.265], [10.139, 2.92, 17.553], [4.69, 1.083, 16.709], [10.482, 6.278, 15.201], [7.371, 2.242, 13.538], [9.432, 10.037, 14.833], [6.226, 0.093, 18.526], [10.404, 9.152, 16.269], [9.006, 7.472, 15.693], [3.207, 9.015, 14.872], [7.674, 5.824, 20.844], [6.621, 7.54, 14.98], [2.816, 4.148, 12.908], [6.858, 6.306, 16.281]]}, "structure_after_r2SCAN": {"cell_angstrom": [10.5, 10.5, 30.0], "elements": "O O O O O O O O Si O Si O O O Si O Si O O Si O Si O O Si Si Si O O O Si O O O Si O Si O O O Si O O O O O O O O Si Si Si Si O Si O O O O Si O O Si O Si O Si O O O Si Si Hf O O Hf Hf O O O O Hf O O O O O Hf O Hf O O O O Hf O O Hf O Hf O Hf O O O O O O Hf O O O O Hf Hf Hf O Hf O O Hf O O O Hf O Hf O O O Hf Hf O O Hf O Hf O O O Hf O Hf O Mo O O O O Mo Mo O Mo O O O O O O O O O Mo O O O Sc O O Sc Mo O O", "tags": "00101010110110110010100000011110010101010110100010100010111100111010101121212222121221211112112121121212221122221211212211212212212211211112121111111111111111111111111111111", "positions_angstrom": [[5.346, 7.885, 5.363], [6.791, 5.822, 5.764], [5.966, 0.449, 9.886], [0.037, 2.566, 6.579], [5.962, 6.634, 11.342], [3.437, 4.273, 7.998], [10.171, 1.915, 14.472], [1.665, 0.792, 5.611], [3.543, 9.479, 13.474], [3.915, 0.533, 13.771], [1.586, 2.216, 6.373], [7.262, 4.88, 9.774], [9.516, 8.422, 11.526], [2.336, 8.826, 7.109], [7.197, 10.171, 9.162], [1.76, 3.807, 9.65], [7.77, 0.373, 6.212], [4.191, 5.452, 5.739], [3.462, 6.489, 12.0], [1.474, 7.513, 7.586], [4.206, 2.425, 9.576], [8.383, 5.905, 6.033], [7.542, 0.557, 7.807], [5.347, 9.317, 7.559], [9.937, 8.491, 5.823], [5.214, 8.133, 8.674], [2.143, 9.734, 5.748], [1.984, 1.611, 12.407], [4.677, 8.742, 12.517], [4.246, 8.015, 9.95], [9.61, 10.007, 11.151], [5.153, 6.782, 7.759], [8.458, 3.424, 7.898], [2.051, 5.939, 14.156], [2.932, 2.97, 8.813], [3.372, 0.279, 10.656], [5.375, 6.476, 6.162], [8.459, 5.946, 11.786], [8.534, 5.994, 7.658], [2.167, 9.488, 12.589], [9.028, 3.075, 6.4], [6.7, 5.129, 19.0], [9.939, 4.96, 9.549], [8.937, 9.77, 5.912], [1.165, 5.521, 11.498], [9.098, 7.178, 5.286], [3.725, 9.862, 5.307], [1.899, 6.135, 6.806], [8.601, 10.28, 9.94], [8.52, 4.809, 8.769], [4.592, 7.486, 11.478], [2.922, 4.879, 6.567], [5.168, 9.394, 5.931], [10.449, 7.977, 7.277], [8.974, 7.286, 12.511], [0.84, 8.941, 5.044], [6.739, 8.577, 9.249], [2.443, 2.563, 15.073], [9.155, 0.381, 12.411], [6.129, 2.775, 12.892], [6.382, 10.398, 5.498], [2.355, 1.893, 7.759], [1.996, 0.228, 11.553], [5.198, 1.909, 11.861], [4.706, 1.206, 10.496], [8.192, 1.866, 5.704], [2.37, 5.463, 12.591], [2.261, 3.598, 5.775], [1.433, 6.728, 9.104], [8.988, 4.465, 5.548], [0.997, 5.28, 9.881], [7.012, 5.408, 11.285], [4.209, 1.981, 24.427], [6.583, 8.815, 15.73], [2.92, 3.734, 24.797], [5.04, 6.533, 18.494], [1.544, 3.733, 23.328], [0.422, 8.983, 23.031], [8.202, 5.476, 22.837], [8.196, 8.978, 22.836], [1.35, 5.731, 19.201], [4.206, 8.981, 24.428], [7.89, 1.112, 15.826], [5.675, 5.482, 23.03], [5.36, 7.231, 24.849], [6.91, 3.585, 21.109], [2.948, 8.981, 22.845], [6.57, 1.248, 17.239], [4.496, 9.761, 20.066], [2.711, 1.962, 20.572], [9.972, 0.942, 19.563], [8.166, 7.23, 24.789], [7.223, 0.308, 21.126], [5.49, 3.087, 17.675], [1.543, 7.234, 23.329], [9.929, 5.303, 16.966], [2.915, 0.231, 24.799], [2.875, 8.938, 20.738], [9.4, 3.685, 20.256], [4.212, 5.481, 24.425], [1.534, 7.262, 21.24], [6.795, 3.732, 23.322], [7.307, 2.231, 19.002], [10.606, 7.234, 24.853], [5.362, 3.732, 24.85], [2.918, 7.234, 24.801], [4.662, 2.267, 20.206], [1.481, 2.872, 19.116], [9.454, 8.981, 24.42], [2.952, 5.485, 22.844], [0.424, 1.983, 23.031], [5.67, 8.983, 23.032], [2.021, 3.748, 21.271], [9.456, 1.982, 24.421], [4.229, 10.019, 18.068], [8.385, 6.66, 17.563], [5.358, 0.232, 24.852], [8.372, 1.944, 20.691], [8.165, 0.234, 24.785], [10.605, 0.232, 24.849], [3.314, 6.964, 15.735], [10.439, 4.414, 14.577], [8.168, 3.734, 24.798], [9.277, 6.067, 19.363], [6.788, 0.233, 23.32], [8.198, 1.99, 22.837], [7.193, 8.964, 20.189], [0.427, 5.484, 23.036], [10.609, 3.73, 24.851], [1.912, 0.25, 21.234], [1.541, 0.233, 23.327], [9.456, 5.48, 24.423], [0.71, 0.05, 16.976], [9.724, 8.171, 17.79], [6.79, 7.233, 23.319], [4.071, 5.677, 17.025], [10.512, 4.318, 18.708], [4.136, 8.149, 17.388], [1.699, 8.853, 19.142], [2.95, 1.979, 22.846], [2.711, 5.573, 20.666], [5.672, 1.983, 23.032], [10.652, 7.722, 19.573], [3.909, 7.158, 20.097], [8.854, 0.94, 14.205], [4.328, 4.745, 19.652], [5.081, 6.82, 14.526], [2.591, 0.842, 18.69], [0.633, -0.06, 10.723], [5.748, 3.467, 19.356], [3.278, 2.34, 13.651], [9.12, 8.733, 20.243], [0.674, 1.276, 18.262], [5.031, 2.96, 14.095], [10.202, 6.897, 13.508], [6.849, 7.65, 18.544], [6.495, 4.208, 12.228], [1.256, 7.153, 16.129], [7.656, 7.734, 13.383], [6.899, 7.186, 21.176], [10.295, 2.584, 17.437], [4.791, 0.747, 16.676], [10.561, 5.99, 15.104], [7.439, 2.037, 13.402], [9.447, 9.792, 14.75], [6.38, -0.3, 18.442], [10.492, 8.868, 16.11], [9.018, 7.149, 15.601], [3.236, 8.762, 14.861], [7.91, 5.421, 20.735], [6.732, 7.328, 14.953], [2.991, 3.973, 12.712], [6.864, 6.088, 16.299]]}, "run_times": ["melt and quench of 2 cells with the learned potential PET-MAD, 64 runs (173 atoms): 3,276 to 6,754 s each on 4 vCPUs (AMD EPYC).", "r²SCAN relaxation, 128 runs (173 atoms): 110 to 1,056 s each on 16 vCPUs (AMD EPYC, Intel Xeon).", "HSE06 single point, 4 runs (173 atoms): 512 to 878 s each on 16 vCPUs (AMD EPYC, Intel Xeon)."]}